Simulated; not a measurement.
{"formula": "LaRhO3", "space_group": "Pnma", "property": "relaxed structure and ground state", "method": {"name": "optB86b-vdW", "program": "VASP 6.6.1", "in_general": "The crystal is relaxed with density functional theory in VASP, a plane-wave PAW code, using optB86b-vdW, a nonlocal van der Waals functional, with spin. DFT starts from a learned potential's guess (PET-MAD or PET-OMat) where that lies near the starting structure, and from the starting structure too where the guess goes far. A few collinear magnetic orders are tried wherever a moment survives, and the relaxation keeps the starting symmetry unless such an order lowers it. All this is at 0 K, for perfectly ordered crystals, without zero-point energy, spin–orbit coupling or a Hubbard U. VASP gives the energies, forces and stresses, and our own optimiser moves the atoms and the cell, with the stress corrected for the finite cutoff."}, "structure": {"cell": {"a": 5.803, "b": 7.885, "c": 5.472}, "sites": [["La", "4c", 0.068, 0.25, 0.481], ["Rh", "4a", 0, 0, 0], ["O", "4c", 0.4744, 0.25, 0.6006], ["O", "8d", 0.1987, 0.5502, 0.6906]], "relaxed_in": "optB86b-vdW", "starting_structure": "a measured one from the Crystallography Open Database", "before_relaxation": {"space_group": "Pnma", "cell": {"a": 5.7, "b": 7.897, "c": 5.524}, "sites": [["La", "4c", 0.057, 0.25, 0.486], ["Rh", "4a", 0, 0, 0], ["O", "4c", 0.4796, 0.25, 0.5918], ["O", "8d", 0.2022, 0.5475, 0.697]]}}, "values": {"volume_Å3_per_atom": 12.52, "density_g_per_cm3": 7.69, "formation_energy_eV_per_atom": -2.322, "band_gap_eV": 0.58, "least_direct_gap_eV": 0.58, "magnetic_order": "none"}, "measured": ["Measured at 294 K: a = 5.700 Å, b = 7.897 Å and c = 5.524 Å (Macquart et al., Crystal Growth & Design, 2006; COD 4511446). The relaxed volume is 0.7% larger. In the measured cell, the relaxed fractional coordinates put every atom within 0.07 Å of its measured place."], "notes_on_the_results": {"notes": ["Relaxed LaRhO₃: space group Pnma, 20 atoms in the primitive cell, 12.52 Å³ per atom, 7.69 g/cm³", "Neighbours: La has 8 O at 2.35 to 2.74 Å [1 more O at 3.23 Å]. Rh has 6 O (2 at 2.05, 2 at 2.07 and 2 at 2.09 Å) [RhO₆ octahedron]. O1 has 2 Rh at 2.05 Å (148° apart) and 2 La at 2.35 and 2.45 Å. O2 has 2 Rh at 2.07 and 2.09 Å (147° apart) and 3 La (1 at 2.40, 1 at 2.62 and 1 at 2.74 Å). The shortest La–Rh distance is 3.19 Å, La–La 3.85 Å and Rh–Rh 3.94 Å.", "Formation energy: −2.322 eV per atom, from double hcp La (space group P6_3/mmc), fcc Rh (space group Fm-3m) and O₂ molecules.", "Magnetism: no moments survive from a start with parallel spins.", "Band gap (optB86b-vdW): 0.58 eV, direct, at Γ. The conduction bands are as low at a point near k = (0, 0.3, 0), to within 0.01 eV. Here k is in the reciprocal axes of the conventional cell."]}, "run_times": {"this_calculation": ["VASP, optB86b-vdW single point, 3 runs (20 atoms): from 1.9 min (24 k-points, spin-polarised, light settings) to 3.3 min (128 k-points) on 32 vCPUs, summing to 7.8 min.", "The learned potential PET-OMat, finite-difference Hessian to precondition DFT's relaxation (20 atoms): 14 s on 4 vCPUs (AMD EPYC).", "VASP, optB86b-vdW relaxation (20 atoms, 36 k-points, 4 steps): 4.3 min on 32 vCPUs (AMD EPYC).", "VASP, optB86b-vdW single point with band energies (20 atoms, 90 k-points, bands at 128 k-points): 11 min on 32 vCPUs (AMD EPYC).", "Together these used 12 vCPU-hours."]}}